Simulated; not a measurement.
{"formula": "RbNa2YCl6", "space_group": "R3", "property": "relaxed structure and formation energy", "method": {"name": "r²SCAN+rVV10", "program": "dft"}, "notes": ["A learned potential took the relaxation's first steps, and DFT finished it. No distortion of lower symmetry was looked for, except any that an order of spins or orbitals brings, so the crystal may be unstable against one.", "The hull is built from a list of measured and predicted phases of these elements, in the same method. Most of those were relaxed by a learned potential and then loosely by DFT, which in a few left the potential's cell as it was.", "In our tests the cohesive energies of 22 transition metals missed by 0.4 eV per atom on average, and a compound carries its elements' errors in proportion.", "A label such as Na1 counts that element's sites, in the structure's order.", "The formation energy is relative to bcc Rb, bcc Na, hcp Y (ferromagnetic in r²SCAN+rVV10, unlike the real metal; the moments lower that metal by about 40 meV per Y atom) and Cl₂ molecules.", "Our list of phases has no other structure of this formula, so none was compared.", "The gap of a halide in r²SCAN+rVV10 is typically 25 to 35% too narrow, by our tests."], "values": {"formation_energy_eV_per_atom": -2.401, "energy_above_hull_meV_per_atom": 36, "cohesive_energy_eV_per_atom": 3.93, "band_gap_eV": 5.79, "gap_is_direct": false, "least_direct_gap_eV": 5.8, "density_g_per_cm3": 2.57, "volume_Å3_per_atom": 28.03, "magnetic_order": "none", "dimensions_of_bonding": 3, "is_polar": true, "nearest_neighbours_Å": {"Y–Cl": 2.65, "Na–Cl": 2.71, "Rb–Cl": 3.14}, "neighbours": {"Rb": "6 Cl (3 at 3.14 and 3 at 3.38 Å) [RbCl₆ octahedron, angles 75 to 111°]", "Na1": "6 Cl (3 at 2.71 and 3 at 2.84 Å) [NaCl₆ octahedron, angles 78 to 99°]", "Na2": "6 Cl (3 at 2.77 and 3 at 2.85 Å) [NaCl₆ octahedron, angles 75 to 100°]", "Y": "6 Cl at 2.65 Å [YCl₆ octahedron, angles 82 to 99°]", "Cl1": "1 Y at 2.65 Å, 2 Na at 2.77 and 2.84 Å and 1 Rb at 3.38 Å", "Cl2": "1 Y at 2.65 Å, 2 Na at 2.71 and 2.85 Å and 1 Rb at 3.14 Å"}, "shortest_distances_of_other_pairs_Å": {"Na–Y": 3.75, "Rb–Na": 3.95}, "lowest_mixture_of_other_formulas": [{"formula": "NaCl", "space_group": "Fm-3m", "share_of_atoms": 0.333, "formation_energy_eV_per_atom": -2.147, "structure_is_from": "the Materials Project"}, {"formula": "RbY2Cl7", "space_group": "Pnma", "share_of_atoms": 0.333, "formation_energy_eV_per_atom": -2.672, "structure_is_from": "the Materials Project"}, {"formula": "Rb2NaYCl6", "space_group": "P2_1/c", "share_of_atoms": 0.333, "formation_energy_eV_per_atom": -2.492, "structure_is_from": "Alexandria"}], "energy_above_that_mixture_meV_per_atom": 36}, "structure": {"cell": {"a": 7.098, "c": 19.275}, "sites": [["Rb", "3a", 0, 0, 0], ["Na", "3a", 0, 0, 0.2048], ["Na", "3a", 0, 0, 0.7224], ["Y", "3a", 0, 0, 0.5278], ["Cl", "9b", 0.0137, 0.3421, 0.1247], ["Cl", "9b", 0.0974, 0.7451, 0.284]], "relaxed_in": "r²SCAN+rVV10", "before_relaxation": {"source": "a calculated one from the Alexandria database", "space_group": "R3", "cell": {"a": 7.265, "c": 19.892}, "sites": [["Rb", "3a", 0, 0, 0], ["Na", "3a", 0, 0, 0.2029], ["Na", "3a", 0, 0, 0.7179], ["Y", "3a", 0, 0, 0.5214], ["Cl", "9b", 0.0196, 0.3474, 0.1203], ["Cl", "9b", 0.0907, 0.7295, 0.2758]]}}, "notes_on_the_results": {"notes": ["Through its 6 Cl, Na1 shares edges with 3 Y, and corners with 6 Na (Na–Cl–Na 126 to 154°). Through its 6 Cl, Na2 shares a face with 1 Y, and corners with 6 Na (Na–Cl–Na 126 to 154°) and 3 Y. Through its 6 Cl, Y shares a face with 1 Na, edges with 3 Na, and corners with 3 Na. That count leaves out Rb.", "No moments survive from a start with parallel spins.", "The band gap is indirect, from a point near k = (0, 0.39, 0.61) to a point near k = (0.33, 0, 0). At their nearest, the two edges' k-points lie 0.21 Å⁻¹ apart. The least direct gap lies at a point near k = (0.38, −0.34, 0.22). Here k is in the reciprocal axes of the conventional cell."], "on_the_method": {"known_error": "On compounds with a large volume per atom in our tests, it missed measured formation enthalpies by 0.06 eV per atom and volumes by 1.7% on average. Its competing phases and elements may have used any of our builds. Put on one zero, their energies agreed within 0.13 meV per atom in nine of ten, but about one magnetic run in fifty ended in another state."}}, "run_times": {"relaxation_and_ground_state": ["The learned potential PET-MAD, first guess at the structure, which DFT may not use (10 atoms): 20 s on 4 vCPUs (Intel Xeon).", "r²SCAN+rVV10 single point, 2 runs (10 atoms): 20 s (50 k-points, spin-polarised) and 26 s (162 k-points) on 4 vCPUs (Intel Xeon).", "r²SCAN+rVV10 relaxation (10 atoms, 50 k-points, 6 steps): 10 s on 16 vCPUs (Intel Xeon).", "r²SCAN+rVV10 single point with band energies (10 atoms, 50 k-points, bands at 42 k-points): 34 s on 4 vCPUs (Intel Xeon).", "r²SCAN+rVV10 single point with band energies (10 atoms, 50 k-points, bands at 45 k-points): 12 s on 16 vCPUs (Intel Xeon).", "Together these used 13 vCPU-minutes."]}}